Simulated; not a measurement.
{"formula": "Cr2GeC", "space_group": "P6_3/mmc", "property": "relaxed structure and ground state", "method": {"name": "MS2", "program": "VASP 6.6.1", "in_general": "The crystal is relaxed with density functional theory in VASP, a plane-wave PAW code, using MS2, a meta-GGA functional, with spin. DFT starts from a learned potential's guess (PET-MAD or PET-OMat) where that lies near the starting structure, and from the starting structure too where the guess goes far. A few collinear magnetic orders are tried wherever a moment survives, and the relaxation keeps the starting symmetry unless such an order lowers it. All this is at 0 K, for perfectly ordered crystals, without zero-point energy, spin–orbit coupling, a Hubbard U or long-range dispersion forces. VASP gives the energies, forces and stresses, and our own optimiser moves the atoms and the cell, with the stress corrected for the finite cutoff. In our tests, runs on one structure settled in states up to 0.17 eV per atom apart, and volumes were up to 8% too small.", "caveats": ["In our tests on magnetic metals, MS2's runs in VASP on one structure settled in states up to 0.17 eV per atom apart."]}, "caution": "Some of these results are doubtful; see the notes after them.", "structure": {"cell": {"a": 2.969, "c": 11.962}, "sites": [["Cr", "4f", "1/3", "2/3", 0.5868], ["Ge", "2c", "1/3", "2/3", 0.25], ["C", "2a", 0, 0, 0]], "relaxed_in": "MS2", "starting_structure": "a calculated one from the Materials Project", "before_relaxation": {"space_group": "P6_3/mmc", "cell": {"a": 2.982, "c": 12.217}, "sites": [["Cr", "4f", "1/3", "2/3", 0.5888], ["Ge", "2c", "1/3", "2/3", 0.25], ["C", "2a", 0, 0, 0]]}}, "values": {"volume_Å3_per_atom": 11.41, "density_g_per_cm3": 6.86, "formation_energy_eV_per_atom": -0.041, "band_gap_eV": 0.0, "magnetic_order": "ferrimagnetic", "net_spin_moment_μB_per_formula_unit": 1.88, "largest_atomic_spin_moment_μB": 1.94}, "notes_on_the_results": {"notes": ["Relaxed Cr₂GeC: space group P6_3/mmc, 8 atoms in the primitive cell, 11.41 Å³ per atom, 6.86 g/cm³", "Neighbours: Cr has 3 C at 2.00 Å, 3 Ge at 2.60 Å and 9 Cr (3 at 2.69 and 6 at 2.97 Å). Ge has 6 Cr at 2.60 Å and 6 Ge at 2.97 Å [anticuboctahedron]. C has 6 Cr at 2.00 Å [CCr₆ octahedron, angles 84 to 96°].", "Formation energy: −0.041 eV per atom, from antiferromagnetic bcc Cr (space group Im-3m), Ge (space group Fd-3m) and graphite (space group P6_3/mmc).", "Magnetism: undecided, since the states that were compared may fill their orbitals differently. The results here are for the one that ends lowest, which is ferrimagnetic, with a net moment of 1.88 μB per formula unit (μ₀M = 0.480 T). The moments within atomic spheres, whose radii are about 0.4 of each atom's shortest bond and so grow with it, are Cr 1.94 and −0.30; C −0.10 μB.", "This is the lowest state found from 21 collinear starts. On one structure close to the final one, rougher runs with fewer k-points give the states these energies in meV per magnetic atom, by the share of Cr–Cr pairs that are opposed: all at 2.69 Å and none at 3.90 Å (1.6 μB on Cr), −302; this order (all at 2.69 Å and all at 3.90 Å), −230; 1/3 at 2.69 Å and none at 3.90 Å, −140; 2/3 at 2.69 Å and all at 3.90 Å, −69; parallel (1.7 μB on Cr), 0. With each relaxed and with the full k-points, the best other state whose large spins aren't parallel lies 9.5 meV per magnetic atom higher. The list leaves out further states, from +73 up. The atoms that count as magnetic here are half of the Cr.", "This order shifts atoms by up to 0.05 Å, which is averaged out in the structure above.", "The list has an opposed order 302 meV per magnetic atom below parallel spins, and no final run has, so they probably reached different fillings of the orbitals. The order is in doubt, and the difference isn't counted as a coupling of the spins.", "Band gap (MS2): none, so it is a metal. The density of states at the Fermi level, averaged over about 0.1 eV, is 0.32 per eV per atom. Its spin polarisation is 8%, in favour of the majority spin. It isn't a half-metal: the majority spin has a gap of 0.21 eV, but the Fermi level lies 0.18 eV below it."], "on_the_method": {"caveats": ["The list has an opposed order 302 meV per magnetic atom below parallel spins, and no final run has, so they probably reached different fillings of the orbitals.", "The order is in doubt, and the difference isn't counted as a coupling of the spins.", "Its ground state is ferrimagnetic by opposed spins, unequal in size or number, on sites that are all alike in the starting structure."]}}, "run_times": {"this_calculation": ["VASP, MS2 single point, 17 runs (8 atoms, light settings): from 2.9 min (72 k-points, spin-polarised) to 15 min (363 k-points, spin-polarised) on 4 vCPUs, summing to 1.9 h.", "VASP, MS2 single point, 11 runs (spin-polarised): from 6.1 min (8 atoms, 676 k-points) to 19 min (16 atoms, 162 k-points, light settings) on 16 vCPUs, summing to 1.9 h.", "The learned potential PET-OMat, finite-difference Hessian to precondition DFT's relaxation, 12 runs: from 7 s (8 atoms) to 11 s (16 atoms) on 4 vCPUs (AMD EPYC), summing to 1.9 min.", "VASP, MS2 relaxation, 11 runs (spin-polarised): from 7.4 min (8 atoms, 300 k-points, 4 steps) to 4.2 h (16 atoms, 112 k-points, 6 steps) on 16 vCPUs, summing to 11 h.", "VASP, MS2 relaxation (16 atoms, 264 k-points, spin-polarised, 3 steps): 39 min on 32 vCPUs (AMD EPYC).", "VASP, MS2 single point with band energies (8 atoms, 676 k-points, bands at 151 k-points, spin-polarised): 11 min on 16 vCPUs (Intel Xeon).", "Together these used 233 vCPU-hours."]}}